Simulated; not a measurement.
{"reaction": "Hf(vinyl)Cl3 → HfHCl3 + C2H2", "what": "β-Hydride elimination from vinyl in trichloro(vinyl)hafnium, in the gas", "ligands": {"vinyl": "vinyl"}, "about": "Each species is calculated as one uncharged molecule in vacuum, in its lowest form found, whatever its form in a real solid, liquid or vapour. Molecules are chosen to fill series, and some have never been made.", "series": ["β-Hydride elimination from vinyl in M(vinyl)Cl3, in the gas", "β-Hydride elimination from X in HfCl3X, in the gas", "β-Hydride elimination from vinyl in Hf(vinyl)Z3, in the gas"], "method": {"program": "The DFT code, in Gaussian basis sets, with all electrons and scalar relativity (X2C).", "structures": "Shapes, conformers and spins were searched with the learned potential OrbMol-v2. The lowest few of each spin were then relaxed in PBE0-D3(BJ), which also gave the harmonic vibrations. That used x2c-TZVPPall on C and H, and the energies' basis on other atoms.", "energies": "Single points on those structures, each with a search for lower electronic states, in x2c-TZVPPall (quadruple zeta from K on) with added diffuse functions, and with no counterpoise correction. Open shells are unrestricted, and so is a singlet where that lowers it. Each species has the spin that is lowest in ωB97M-V, which is the main method. ωB97M(2) is a double hybrid.", "CCSD(T)": "On restricted Hartree–Fock orbitals, in x2c-TZVPPall, plus MP2's change on going to x2c-QZVPPall with added diffuse functions. Hf to Hg instead have cc-pwCVTZ-PP and cc-pwCVQZ-PP, with core potentials. The valence is correlated, with any shells just under it, and the rest is frozen. It isn't extrapolated to a complete basis.", "thermal_terms": "An ideal gas at 1 bar, of rigid rotors with PBE0-D3(BJ)'s unscaled harmonic vibrations. The entropy of modes under about 100 cm⁻¹ is damped by Grimme's formula. Only one conformer counts, so entropies and free energies of floppy molecules are rough. All the methods share these terms, and the spin–orbit shift.", "charges_and_bond_orders": "Intrinsic charges and spin populations come from the DFT code's own form of intrinsic atomic orbitals, and bond orders are Wiberg–Mayer indices in similar orbitals.", "spin_orbit_coupling": "Its shift is that of self-consistent two-component PBE0, in a triple-zeta basis with spin–orbit core potentials on heavy atoms. A light degenerate radical has its first-order lowering instead, and a free F, Cl or Br atom has its hydride's shift plus that lowering (an atom's from the DFT code's built-in PBE atom)."}, "check_against_measurements": "This kind of step is unchecked, as the check had no such case. On 16 measured enthalpies of reductive elimination (of H2, CH4, SiH4 or a halogen, mostly from groups 13 and 14), ωB97M-V is off by a mean of 11 kJ/mol (3.7%), and passes the marks that were set beforehand.", "check_of_the_search": "Of 139 random reactions that were searched again, with 2.5 times the effort and other random starts, 0 of 263 species and 2 of 32 saddles came out over 4 kJ/mol lower. The largest fall in a barrier was 41 kJ/mol (13%). The reaction enthalpies moved by a mean of 0.1 kJ/mol (0.04%). That leaves out 1 whose repeat hadn't ended.", "products_less_reactants": {"enthalpy_at_298_K_kJ_per_mol": {"ωB97M-V": 190.0, "PBE0-D3(BJ)": 213.1, "r²SCAN-D4": 207.5, "ωB97M(2)": 190.3, "CCSD(T)": 187.2}, "agreement": "The 5 values agree on its sign. They span 26 kJ/mol, or 14% of ωB97M-V's.", "its_parts_kJ_per_mol": {"ωB97M-V electronic energy": 208.3, "spin–orbit shift": 0.0, "PBE0-D3(BJ) zero-point energy": -19.8, "heating to 298 K": 1.6}, "PBE0-D3(BJ)_entropy_at_298_K_J_per_mol_K": 131, "ωB97M-V_Gibbs_energy_at_1_bar_kJ_per_mol": {"298 K": 151, "500 K": 123, "700 K": 94}, "D3(BJ)_dispersion's_part_of_PBE0's_value_kJ_per_mol": 9.6}, "barrier": {"path": "One step, in the reactant's spin, in which a hydrogen moves from the ligand's β carbon to the centre, through a four-membered ring. No other mechanism was searched, and one may be faster.", "search": "It's the lowest found in 16 tries with the learned potential OrbMol-v2, refined in PBE0-D3(BJ). It was followed downhill to both sides in PBE0-D3(BJ) too.", "check_against_measurements": "This reaction counts as unchecked, as the check had too few cases like it. A check on 9 measured activation energies (of β-hydride elimination from alkyls of B, Al and Ga, and of the decay of SiH4, Si2H6 and GeH4) missed its marks, as only 5 gave a saddle in PBE0. With ωB97M-V added for such saddles, 9 of the same cases give one, and ωB97M-V is off by a mean of 10 kJ/mol (6.3%), and most on Si2H6, whose saddle lies under its products. Its changes between like molecules are 83% off, and too few are clear for a verdict.", "notes": ["In enthalpy the saddle lies below the separate products, so parting those takes more than this barrier."], "from_the_separate_reactants_to_the_saddle_without_tunnelling": {"enthalpy_at_298_K_kJ_per_mol": {"ωB97M-V": 169.8, "PBE0-D3(BJ)": 183.1, "r²SCAN-D4": 178.1, "ωB97M(2)": 169.7, "CCSD(T)": 171.8}, "agreement": "The 5 values agree on its sign. They span 13 kJ/mol, or 8% of ωB97M-V's.", "its_parts_kJ_per_mol": {"ωB97M-V electronic energy": 186.3, "spin–orbit shift": 0.3, "PBE0-D3(BJ) zero-point energy": -15.7, "heating to 298 K": -1.0}, "PBE0-D3(BJ)_entropy_at_298_K_J_per_mol_K": -11, "ωB97M-V_Gibbs_energy_at_1_bar_kJ_per_mol": {"298 K": 173, "500 K": 174, "700 K": 174}, "D3(BJ)_dispersion's_part_of_PBE0's_value_kJ_per_mol": -1.8}, "saddle_in_PBE0-D3(BJ)": {"imaginary_wavenumber_cm⁻¹": 147, "breaking": [{"bond": "C–H", "length_Å": 2.017, "order": 0.13}, {"bond": "Hf–C", "length_Å": 2.498, "order": 0.29}], "forming": [{"bond": "Hf–H", "length_Å": 1.832, "order": 0.68}], "moving_hydrogen's_intrinsic_charge_e": -0.25, "centre's_intrinsic_charge_e": 1.18, "atoms_Å": "Hf 0.000 0.000 0.000; C -2.591 -0.472 -0.255; C -2.265 -0.526 0.915; H -3.096 -0.477 -1.193; H -1.057 -0.053 -1.495; H -2.181 -0.619 1.976; Cl -0.125 1.861 1.400; Cl 1.779 0.455 -1.419; Cl 0.610 -1.989 1.057"}}, "rates": {"method": "Transition-state theory for this one path, with no tunnelling or recrossing. It's capped where the step or its reverse would outrun the collisions of hard spheres 5 Å across. It's the forward rate alone, in the high-pressure limit, so a small molecule at a reactor's pressure can be far slower, and a surface far faster. The rates aren't checked against measurements, and an error of 10 kJ/mol changes one 8-fold at 300 °C. The methods share their entropies, whose error can be tenfold too, and isn't in the spread.", "200 °C": {"log10_of_the_rate_per_s": {"ωB97M-V": -6.2, "PBE0-D3(BJ)": -7.7, "r²SCAN-D4": -7.1, "ωB97M(2)": -6.2, "CCSD(T)": -6.4}, "spread_across_methods_in_powers_of_ten": 1.5, "in_ωB97M-V": {"set_by": "the saddle", "ΔH_kJ_per_mol": 171, "log10_of_the_prefactor_of_exp(−ΔH/RT)_per_s": 12.6}}, "300 °C": {"log10_of_the_rate_per_s": {"ωB97M-V": -2.8, "PBE0-D3(BJ)": -4.0, "r²SCAN-D4": -3.5, "ωB97M(2)": -2.8, "CCSD(T)": -3.0}, "spread_across_methods_in_powers_of_ten": 1.2, "in_ωB97M-V": {"set_by": "the saddle", "ΔH_kJ_per_mol": 171, "log10_of_the_prefactor_of_exp(−ΔH/RT)_per_s": 12.8}}, "400 °C": {"log10_of_the_rate_per_s": {"ωB97M-V": -0.4, "PBE0-D3(BJ)": -1.4, "r²SCAN-D4": -1.0, "ωB97M(2)": -0.4, "CCSD(T)": -0.5}, "spread_across_methods_in_powers_of_ten": 1.0, "in_ωB97M-V": {"set_by": "the saddle", "ΔH_kJ_per_mol": 171, "log10_of_the_prefactor_of_exp(−ΔH/RT)_per_s": 12.9}}}, "species": [{"species": "Hf(vinyl)Cl3", "name": "trichloro(vinyl)hafnium", "formula": "C2H3Cl3Hf", "spin": "singlet", "starts_relaxed": {"by the learned potential": 24, "by DFT, until clearly higher": 1}, "in_PBE0-D3(BJ)": {"bonds_to_the_centre": [{"ligand": "vinyl", "count": 1, "distances_Å": {"Hf–C": 2.157}, "bond_order": 0.9, "relaxed_force_constant_N_per_m": 232, "ligand's_intrinsic_charge_e": -0.3}, {"ligand": "Cl", "count": 3, "distances_Å": {"Hf–Cl": 2.311}, "bond_order": 1.06, "relaxed_force_constant_N_per_m": 251, "ligand's_intrinsic_charge_e": -0.32}], "angles_degrees": {"C–Hf–Cl": [106, 107], "Cl–Hf–Cl": [111, 113]}, "centre's_charge_e": {"intrinsic": 1.28, "Bader": 2.38}, "dipole_moment_D": 1.64, "highest_filled_level_eV": -8.49, "orbital_gap_eV": 6.27, "zero_point_energy_kJ_per_mol": 116.9, "entropy_at_298_K_J_per_mol_K": 419, "strongest_harmonic_infrared_bands_[cm⁻¹,km/mol]": [[391, 87], [402, 100], [513, 62], [1020, 30], [1440, 30]], "atoms_Å": "Hf 0.000 0.000 0.000; C -2.687 -0.191 -1.496; C -2.116 -0.299 -0.290; H -3.753 -0.340 -1.654; H -2.117 0.053 -2.388; H -2.778 -0.548 0.543; Cl 0.191 1.733 1.518; Cl 0.917 0.505 -2.068; Cl 0.803 -1.980 0.883"}}, {"species": "HfHCl3", "name": "trichlorohydridohafnium", "formula": "HCl3Hf", "spin": "singlet", "starts_relaxed": {"by the learned potential": 16, "by DFT, until clearly higher": 3}, "in_PBE0-D3(BJ)": {"bonds_to_the_centre": [{"ligand": "H", "count": 1, "distances_Å": {"Hf–H": 1.811}, "bond_order": 0.86, "relaxed_force_constant_N_per_m": 187, "ligand's_intrinsic_charge_e": -0.29}, {"ligand": "Cl", "count": 3, "distances_Å": {"Hf–Cl": 2.302}, "bond_order": 1.09, "relaxed_force_constant_N_per_m": 259, "ligand's_intrinsic_charge_e": -0.31}], "angles_degrees": {"Cl–Hf–Cl": [113], "Cl–Hf–H": [105]}, "centre's_charge_e": {"intrinsic": 1.22, "Bader": 2.36}, "dipole_moment_D": 0.23, "highest_filled_level_eV": -9.23, "orbital_gap_eV": 7.09, "zero_point_energy_kJ_per_mol": 25.6, "entropy_at_298_K_J_per_mol_K": 350, "strongest_harmonic_infrared_bands_[cm⁻¹,km/mol]": [[384, 103], [529, 183], [1800, 208]], "atoms_Å": "Hf 0.000 0.000 0.000; H 1.319 -0.988 -0.750; Cl 0.841 2.140 0.123; Cl -0.373 -0.956 2.061; Cl -1.790 -0.197 -1.434"}}, {"species": "C2H2", "name": "acetylene", "formula": "C2H2", "smiles": "C#C", "spin": "singlet"}], "run_times": ["search over shapes, conformers and spins, with the learned potential OrbMol-v2, 3 runs (4 to 9 atoms): 14 to 39 s each on 4 vCPUs (AMD EPYC).", "PBE0-D3(BJ) relaxations and vibrations, in the DFT code (9 atoms): 420 s on 8 vCPUs (Intel Xeon).", "single points in four functionals, with PBE0's charges and bond orders, in the DFT code, 2 runs (9 atoms): 104 to 109 s each on 8 vCPUs (AMD EPYC).", "PBE0-D3(BJ) relaxations and vibrations, in the DFT code, 2 runs (4 to 5 atoms): 8 to 387 s each on 4 vCPUs (AMD EPYC).", "single points in four functionals, with PBE0's charges and bond orders, in the DFT code, 2 runs (4 to 5 atoms): 18 to 98 s each on 4 vCPUs (AMD EPYC).", "PBE0 single points without and with spin–orbit coupling, in the DFT code, 4 runs (4 to 9 atoms): 5 to 17 s each on 4 vCPUs (AMD EPYC).", "CCSD(T) in a triple-zeta basis, and MP2 in a quadruple-zeta one, in the DFT code, 3 runs (5 to 9 atoms): 28 to 111 s each on 16 vCPUs (AMD EPYC).", "CCSD(T) in a triple-zeta basis, and MP2 in a quadruple-zeta one, in the DFT code (4 atoms): 8 s on 4 vCPUs (AMD EPYC).", "search for the saddle point, with the learned potential OrbMol-v2 (9 atoms): 170 s on 4 vCPUs (AMD EPYC).", "PBE0-D3(BJ) saddle search and vibrations, in the DFT code (9 atoms): 593 s on 8 vCPUs (AMD EPYC)."]}